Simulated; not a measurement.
{"formula": "K2MgCl4", "space_group": "I4/mmm", "property": "Seebeck coefficient against doping and temperature", "of": {"carriers": "holes"}, "method": {"name": "Boltzmann equation at a constant relaxation time, on r²SCAN's bands with spin–orbit coupling and without rVV10", "program": "Our DFT code and BoltzTraP2 26.3.1", "known_error": "In our only tests with gaps over 1 eV in r²SCAN, on three oxides and TiCoSb, whose gaps reach 2.2 eV, it fell short of all 14 measured coefficients, typically by a third."}, "notes": ["BoltzTraP2 interpolated the bands from 91 k-points that symmetry leaves distinct, and misses further points near the edges by about 2 meV.", "Each mass is that of one parabolic band with as many holes and the same conductivity or Seebeck coefficient.", "The values without an axis are for grains of all orientations side by side.", "While one sign of carrier conducts, the coefficient depends on how the relaxation time changes with energy, and not on its length. The second set of values has scattering in proportion to the density of states, which in doped crystals missed measurements by more, nearly always falling short, and sometimes had the wrong sign.", "Doping only moves the Fermi level in the static crystal's bands, which is crude at 10²¹ per cm³. Phonon drag and polarons are left out, and whether the crystal can be so doped or so heated isn't calculated.", "The remaining notes are on the crystal's structure and ground state.", "The gap of a halide in r²SCAN+rVV10 is typically 25 to 35% too narrow, by our tests."], "caution": "Some of these results are doubtful; see the notes after them.", "structure": {"cell": {"a": 4.896, "c": 15.502}, "sites": [["K", "4e", 0, 0, 0.3583], ["Mg", "2a", 0, 0, 0], ["Cl", "4c", 0, 0.5, 0], ["Cl", "4e", 0, 0, 0.1612]], "relaxed_in": "r²SCAN+rVV10", "starting_structure": "a calculated one from the Materials Project"}, "values": {"net_doping_per_cm3": [1e+18, 1e+19, 1e+20, 1e+21], "seebeck_coefficient_microvolt_per_K": {"300 K": [684, 486, 291, 126], "600 K": [793, 594, 397, 210], "900 K": [843, 645, 447, 253]}, "seebeck_coefficient_with_scattering_by_density_of_states_microvolt_per_K": {"300 K": [614, 416, 221, 47], "600 K": [721, 523, 326, 142], "900 K": [785, 586, 389, 199]}, "seebeck_coefficient_by_axis_microvolt_per_K": {"a": {"300 K": [695, 497, 304, 145], "600 K": [811, 613, 416, 228], "900 K": [862, 663, 465, 270]}, "c": {"300 K": [673, 475, 279, 105], "600 K": [770, 572, 375, 186], "900 K": [816, 618, 420, 225]}}, "conductivity_over_relaxation_time_1e18_per_ohm_m_s": {"300 K": [0.0088, 0.088, 0.85, 6.3], "600 K": [0.0052, 0.052, 0.51, 4.6], "900 K": [0.004, 0.04, 0.39, 3.7]}, "conductivity_over_relaxation_time_by_axis_1e18_per_ohm_m_s": {"a": {"300 K": [0.0064, 0.064, 0.62, 5.0], "600 K": [0.0043, 0.043, 0.43, 3.9], "900 K": [0.0036, 0.036, 0.36, 3.4]}, "c": {"300 K": [0.014, 0.14, 1.3, 9.0], "600 K": [0.007, 0.07, 0.69, 5.8], "900 K": [0.0047, 0.047, 0.47, 4.3]}}, "fermi_level_below_the_valence_band_top_eV": {"300 K": [-0.14, -0.08, -0.02, 0.05], "600 K": [-0.36, -0.24, -0.12, 0.01], "900 K": [-0.6, -0.42, -0.24, -0.05]}, "conductivity_mass_in_electron_masses": {"300 K": [3.2, 3.2, 3.3, 4.5], "600 K": [5.4, 5.4, 5.5, 6.2], "900 K": [7.1, 7.1, 7.2, 7.6]}, "seebeck_mass_in_electron_masses": {"300 K": [4.4, 4.4, 4.4, 4.8], "600 K": [5.1, 5.1, 5.1, 5.2], "900 K": [5.0, 5.0, 5.0, 5.0]}, "highest_power_factor_over_relaxation_time_1e10_W_per_m_K2_s": {"300 K": 10, "600 K": 20, "900 K": 24}, "doping_at_that_power_factor_per_cm3": {"300 K": 6e+20, "600 K": 1e+21, "900 K": 1e+21}, "seebeck_coefficient_at_that_power_factor_microvolt_per_K": {"300 K": 160, "600 K": 210, "900 K": 253}, "gap_of_these_bands_eV": 5.79}, "ground_state": {"method": "r²SCAN+rVV10", "program": "our DFT code", "energy_above_hull_meV_per_atom": 14, "magnetic_order": "none"}, "notes_on_the_results": {"notes": ["The bands have a gap of 5.79 eV, against a gap of 5.80 eV without spin–orbit coupling. Without spin–orbit coupling the ground state has a narrower gap, of 5.69 eV, but these bands' own was kept.", "Within 0.3 eV of their top, the valence bands have maxima at the zone-boundary point k = (0.5, 0.5, 0) (2 valleys), at the zone-boundary point k = (0.5, 0.5, 0.5) (2 valleys, 0.14 eV lower), at the zone-boundary point k = (0.5, 0.5, 0.5) (2 valleys, 0.20 eV lower), at Γ (one valley, 0.21 eV lower) and further off at other points. Here k is in the reciprocal axes of the conventional cell. Valleys with a barrier of under 15 meV between them count as one.", "The highest power factor is sought among the dopings of 10¹⁷ to 10²¹ per cm³ that give the coefficient the carriers' own sign, and leave the Fermi level within 0.5 eV of the gap. At 600 and 900 K it is still rising at one of those limits.", "The remaining notes are on the crystal's structure and ground state.", "Only estimates put some other structures of this formula higher, so one may still be lower. They rest partly on a stored DFT result in ABINIT's r²SCAN, shifted by a fit to the scale of our DFT code's r²SCAN+rVV10, and partly on a structure that a learned potential relaxed, and DFT didn't."]}, "run_times": {"this_property": ["Our DFT code, r²SCAN single point, 2 runs (7 atoms): 5 s (75 k-points) and 8 s (243 k-points) on 4 vCPUs (AMD EPYC).", "Our DFT code, r²SCAN single point with band energies, 2 runs (7 atoms, 75 k-points): 6 s (bands at 7 k-points) and 8 s (bands at 39 k-points) on 4 vCPUs (AMD EPYC).", "Our DFT code, r²SCAN+SOC single point with band energies, 2 runs (7 atoms, 75 k-points): 5 s (bands at 30 k-points) and 20 s (bands at 85 k-points) on 16 vCPUs.", "Our DFT code, r²SCAN+SOC single point with band energies (7 atoms, 75 k-points, bands at 16 k-points): 15 s on 4 vCPUs (Intel Xeon).", "BoltzTraP2, band interpolation and Boltzmann transport (7 atoms, 10 bands, 91 irreducible k-points): 4 s on 4 vCPUs (AMD EPYC).", "BoltzTraP2, band interpolation and search for valleys (7 atoms, 10 bands, 91 irreducible k-points): 2 s on 4 vCPUs (AMD EPYC).", "Together these used 9.9 vCPU-minutes."]}}